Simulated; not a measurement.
{"formula": "Tl2PdI2Br4", "space_group": "C2/m", "property": "refractive index and optical absorption", "method": {"name": "r²SCAN+rVV10 by independent particles, moved to HSE06's gap, without excitons, local fields, phonons or spin–orbit coupling", "program": "dft", "known_error": "In our tests on 54 crystals with direct gaps over 1.2 eV, it missed the refractive index measured below the gap by 3% on average, while Abbe numbers were about a quarter too high, and absorption near the edge was often only half the measured."}, "notes": ["If p, d or f levels of Tl and I form a band edge, spin–orbit coupling mixes them, which can brighten a weak or forbidden transition, though not one that parity forbids, and can shrink the spread between polarisations.", "The onsets share the error of HSE06's gap. In our tests on nine compounds of Pd, Pt or Ir without moments, none an oxide, fluoride or chloride, HSE06 missed the measured gap by 0.3 eV on average, either way.", "In our tests on five halides of Tl or Pb, HSE06's gap with the coupling was 0.4 to 1.0 eV narrower than the measured one.", "Coordinates of k are in the reciprocal axes of the conventional cell.", "The remaining notes are on the crystal's structure and ground state.", "With spin–orbit coupling a gap in r²SCAN+rVV10 is usually too narrow, so it needn't be nearer the real one than the gap without."], "caution": "Some of these results are doubtful; see the notes after them.", "values": {"refractive_index_at_long_wavelengths": 3.17, "electronic_permittivity": 10.1, "refractive_index_at_589_nm": 2.21, "refractive_index_at_589_nm_by_polarisation": {"at 6° from c": 2.22, "along b": 2.29, "nearly perpendicular to the bc plane": 2.13}, "birefringence_at_long_wavelengths": 0.346, "birefringence_at_589_nm": 0.163, "abbe_number": null, "onset_of_direct_absorption_at_1_per_μm_eV": 1.26, "onset_above_band_gap_eV": 0.54, "onset_of_direct_absorption_at_10_per_μm_eV": 1.43, "direct_absorption_at_589_nm_per_μm": 66, "efficiency_of_an_ideal_solar_cell_0.5_μm_thick_by_direct_absorption_percent": 14.9}, "structure": {"cell": {"a": 11.814, "b": 7.35, "c": 8.264, "beta": 128.81}, "sites": [["Tl", "4i", 0.2508, 0, 0.7344], ["Pd", "2a", 0, 0, 0], ["I", "4i", 0.2843, 0, 0.3332], ["Br", "8j", 0.0422, 0.2393, 0.8297]], "relaxed_in": "r²SCAN+rVV10", "starting_structure": "a calculated one from the Alexandria database"}, "ground_state": {"method": "r²SCAN+rVV10", "program": "dft", "energy_above_hull_meV_per_atom": 9, "magnetic_order": "none"}, "notes_on_the_results": {"notes": ["Every transition is moved up by 0.40 eV, which makes the least direct gap 1.22 eV, as in HSE06. The band gap in HSE06 is 0.72 eV, and without phonons nothing is absorbed between the two.", "The transition across r²SCAN+rVV10's least direct gap, at the zone-boundary point k = (0.5, 0.5, −0.5), is weak: its Kane energy 2|p|²/m is 0.22 eV, as a mean over polarisations. The first transition at that point whose mean Kane energy is 1 eV or more lies 0.14 eV higher.", "Some polarisation reaches 1 per μm at 1.23 eV, and at 1.36 eV all of them do, a spread of 0.13 eV. The first polarisation lies at 11° from a and the last along b, 90° apart.", "Up to 8 eV, the mean ε₂, smoothed by 0.1 eV, has peaks of 20 at 1.9 eV and 6.7 at 5.8 eV.", "Light of 589 nm lies above the direct gap, so the index there is the real part of a complex one, which we haven't tested and which can change fast with the wavelength. The mean index doesn't rise from 656 nm to 486, where it is 3.90 and 1.38, so it has no Abbe number.", "Sunlight (AM1.5G) offers 59.7 mA/cm² above the band gap of 0.72 eV, of which a film 500 nm thick on a mirror, with no reflection at its front, absorbs 37.6 by direct transitions. With only the radiative loss of a perfect absorber with that gap, a film's efficiency would be 14.9%. With so indirect a gap a real film also absorbs with a phonon's help, as silicon does, and could be far more efficient.", "Spin–orbit coupling, which is left out, narrows the least direct gap by 0.24 eV, and may move the onsets by as much. A solar cell's efficiency could be far from this one.", "The remaining notes are on the crystal's structure and ground state.", "In r²SCAN+rVV10, a gap as narrow as this crystal's is often half the real one, or less."]}, "run_times": {"this_property": ["HSE06 single point with band energies (9 atoms, 60 k-points, bands at 5 k-points): 29 s on 16 vCPUs (Intel Xeon).", "HSE06 single point (9 atoms, 60 k-points): 20 s on 16 vCPUs (Intel Xeon).", "r²SCAN+rVV10 single point with independent-particle optics (9 atoms, 5×5×5 k-mesh, 108 bands, k·p interpolation between the k-points): 1.9 min on 4 vCPUs (Intel Xeon).", "r²SCAN+rVV10 single point with independent-particle optics (9 atoms, 5×5×5 k-mesh, 1 k-point for the optics, 20 empty bands): 71 s on 4 vCPUs (Intel Xeon).", "Together these used 26 vCPU-minutes."]}}